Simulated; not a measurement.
{"formula": "Ba2TiTe4", "space_group": "P2_1/m", "property": "electric field gradients and quadrupole couplings", "method": {"name": "r²SCAN+rVV10", "program": "dft", "known_error": "In our tests on 74 crystals, 83 quadrupole couplings of various elements lay typically 10% from the measured ones, and within 25% four times in five, though small ones can be far off."}, "notes": ["The gradients are for atoms at rest. Vzz is the tensor's principal value of largest size. A coupling is the size of eQVzz/h, for the isotope's tabulated quadrupole moment Q (Stone, IAEA, INDC(NDS)-0833, 2021). A site's number counts its element's sites in the structure's order.", "Spin–orbit coupling is left out, which can move the gradients at and beside Te. In our tests it moved some heavy elements' by next to nothing, and Bi's in Bi₂Se₃ by over half.", "The remaining notes are on the crystal's structure and ground state.", "The gap in r²SCAN+rVV10 is typically 20 to 30% too narrow, by our tests."], "caution": "Some of these results are doubtful; see the notes after them.", "structure": {"cell": {"a": 7.553, "b": 7.524, "c": 9.801, "beta": 108.8}, "sites": [["Ba", "2e", 0.2127, 0.25, 0.0433], ["Ba", "2e", 0.2809, 0.25, 0.5777], ["Ti", "2e", 0.7862, 0.25, 0.205], ["Te", "2e", 0.5793, 0.25, 0.3711], ["Te", "2e", 0.6183, 0.25, 0.9287], ["Te", "4f", 0.0209, 0.5102, 0.2729]], "relaxed_in": "r²SCAN+rVV10", "starting_structure": "a calculated one from the Alexandria database"}, "values": {"sites": {"Ba1": {"Vzz_1e21_V_per_m2": -4.68, "asymmetry": 0.86, "isotope": "137Ba", "quadrupole_coupling_size_MHz": 26.7, "highest_NQR_line_MHz": 14.9}, "Ba2": {"Vzz_1e21_V_per_m2": -3.04, "asymmetry": 0.05, "isotope": "137Ba", "quadrupole_coupling_size_MHz": 17.4, "highest_NQR_line_MHz": 8.69}, "Ti": {"Vzz_1e21_V_per_m2": 1.39, "asymmetry": 0.65, "Vzz_axis": "along b", "isotope": "49Ti", "quadrupole_coupling_size_MHz": 8.31, "highest_NQR_line_MHz": 1.7}, "Te1": {"Vzz_1e21_V_per_m2": 3.96, "asymmetry": 0.44}, "Te2": {"Vzz_1e21_V_per_m2": -4.46, "asymmetry": 0.59}, "Te3": {"Vzz_1e21_V_per_m2": 3.42, "asymmetry": 0.87}}}, "ground_state": {"method": "r²SCAN+rVV10", "program": "dft", "energy_above_hull_meV_per_atom": 36, "magnetic_order": "none"}, "notes_on_the_results": {"notes": ["Where the asymmetry is near 1, Vzz's sign and axis say little."]}, "run_times": {"this_property": ["r²SCAN+rVV10 single point with electric field gradients (14 atoms, 72 k-points): 16 s on 16 vCPUs (AMD EPYC)."]}}